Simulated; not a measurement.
{"formula": "Cu2CdSi0.375Ge0.625S4", "space_group": "Pmn2_1", "property": "random alloy", "of": {"alloy": "Cu2CdSi1-xGexS4", "x": 0.625}, "method": {"name": "r²SCAN on a special quasirandom cell of 128 atoms, at 0 K and without the entropy of mixing; the gap is HSE06's without spin–orbit coupling, self-consistent on one k-point, plus what a dense mesh adds in the end members, and with degenerate band edges averaged", "program": "The DFT code, and icet 4.0 for the arrangement", "known_error": "In our tests on 80 compounds of Cu or Ag, HSE06 missed the measured gap by 0.35 eV on average, and was usually too narrow; in 15 alloys, mostly of tetrahedral semiconductors, its bowing was 0.2 eV off on average."}, "notes": ["In our tests two codes' mixing energies differed by up to 1.3 meV per atom, which here would be 0.04 eV in the interaction parameter.", "The distances are means over each shared site's 4 nearest atoms."], "values": {"band_gap_eV": 1.89, "band_gap_with_spin_orbit_eV": 1.88, "gap_type": "direct", "valence_top_at": "Γ", "conduction_bottom_at": "Γ", "bowing_at_this_x_eV": 0.14, "end_members_gaps_in_this_structure_eV": {"Cu2CdSiS4": 2.34, "Cu2CdGeS4": 1.68}, "mixing_energy_meV_per_atom": 0.8, "interaction_parameter_eV_per_shared_site": 0.026, "formation_energy_eV_per_atom": -0.565, "density_g_per_cm3": 4.5, "volume_Å3_per_atom": 19.53, "volume_above_vegards_law_percent": 0.0, "mean_nearest_neighbour_distances_Å": {"Si–S": 2.15, "Ge–S": 2.24}}, "structure": {"cell": {"a": 7.667, "b": 6.499, "c": 6.272}, "sites": [["Cu", "4b", 0.2491, 0.1732, 0], ["Cd", "2a", 0, 0.3442, 0.4978], [{"Si": 0.375, "Ge": 0.625}, "2a", 0, 0.6786, 0.9949], ["S", "2a", 0, 0.35, 0.9034], ["S", "2a", 0, 0.7063, 0.3462], ["S", "4b", 0.2279, 0.843, 0.8639]], "relaxed_in": "r²SCAN", "starting_structure": "one between the relaxed Cu2CdSiS4 and Cu2CdGeS4, both begun in the structure of Cu2CdSiS4, which is a calculated one from the Materials Project"}, "ground_state": {"method": "r²SCAN", "program": "dft", "energy_above_hull_meV_per_atom": 1}, "notes_on_the_results": {"notes": ["The structure is the supercell's average, in Cu2CdSiS4's symmetry, and the atoms lie up to 0.07 Å from its sites. A learned potential took the relaxation's first steps, and DFT finished it.", "The formation energy is relative to fcc Cu, hcp Cd, diamond Ge, diamond Si and orthorhombic S₈."]}, "run_times": {"this_property": ["r²SCAN single point, 2 runs (16 atoms): 42 s (36 k-points, spin-polarised) and 49 s (120 k-points) on 4 vCPUs (Intel Xeon).", "r²SCAN relaxation (16 atoms, 36 k-points, 5 steps): 17 s on 4 vCPUs (AMD EPYC).", "r²SCAN single point with band energies (16 atoms, 36 k-points, bands at 72 k-points): 19 s on 16 vCPUs (Intel Xeon).", "r²SCAN single point with band energies (16 atoms, 36 k-points, bands at 4 k-points): 21 s on 4 vCPUs (Intel Xeon).", "The learned potential PET-MAD, first guess at the structure, which DFT may not use (16 atoms): 10 s on 4 vCPUs (Intel Xeon).", "r²SCAN single point, 5 runs (16 atoms): from 25 s (36 k-points, spin-polarised) to 37 s (64 k-points) on 4 vCPUs (AMD EPYC), summing to 2.7 min.", "r²SCAN relaxation, 2 runs (4 steps): 13 s (16 atoms, 72 k-points) and 2.8 min (128 atoms, 2×2×2 k-mesh) on 16 vCPUs (AMD EPYC).", "r²SCAN single point with band energies, 2 runs: 21 s (16 atoms, 72 k-points, bands at 95 k-points) and 34 s (128 atoms, 1 k-point, bands at 2 k-points) on 16 vCPUs (AMD EPYC).", "r²SCAN single point with band energies, 3 runs (16 atoms): from 11 s (8 k-points, bands at 2 k-points) to 22 s (72 k-points, bands at 4 k-points) on 4 vCPUs (AMD EPYC), summing to 47 s.", "The learned potential PET-MAD, relaxations of the shaken end members, with the choice of their supercell (128 atoms): 59 s on 4 vCPUs (Intel Xeon).", "HSE06 single point with band energies, 4 runs (16 atoms, bands at 2 k-points): from 26 s to 44 s (both of those: 54 k-points) on 16 vCPUs (AMD EPYC), summing to 2.2 min.", "icet and the learned potential PET-MAD, search for a special quasirandom structure, and its relaxation to start DFT from (128 atoms): 39 s on 4 vCPUs (AMD EPYC).", "r²SCAN+SOC single point with band energies, 2 runs (16 atoms, 8 k-points, bands at 2 k-points): 33 to 34 s each on 4 vCPUs (AMD EPYC).", "HSE06 single point with unfolded bands (128 atoms, 1 k-point, bands at 2 k-points): 38 min on 32 vCPUs (AMD EPYC).", "Together these used 23 vCPU-hours.", "Its runs, timed or not, include those on its pure end members."]}}